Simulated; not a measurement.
{"material": "amorphous Sn₆₉In₂₃Al₈ oxide", "family": "amorphous oxide semiconductors", "design": {"base": "Sn", "second": "Al", "second_percent": 8, "third": "In", "third_percent": 23, "fourth": null, "fourth_percent": 0}, "nominal_atomic_percent": {"Al": 2.81, "In": 8.08, "O": 64.85, "Sn": 24.25}, "method": "One cell of this glass, which learned potentials quenched from the melt and DFT then relaxed. One cell's values scatter about the glass's. Springs kept the hot anions from pairing. So fast a quench leaves more disorder than a real glass has, and the composition may really crystallise or unmix. VASP then calculated the cells in r²SCAN+rVV10 at one k-point, without spin. A cell counts as relaxed if no force is over 0.15 eV/Å. A learned potential proposes how the ions follow a strain or a field, and directions in which it slides are pinned. That can leave one cell's modulus a fifth too high. The moduli are Voigt's averages, an upper bound. Neighbours are counted within 1.32 times the cation's usual distance to its three nearest anions, and their means are over the cations. The mean bond length averages each kind of bond's median. The formation energy is from the elements' crystals and molecules, whose runs had their own cutoff and k-meshes, with no correction. The electrons' responses are plain r²SCAN's. The spectrum is of independent electrons on a finer mesh, with the empty bands raised by HSE06's shift. Tauc's line is fitted where α is 30,000 to 200,000 per cm, and no gap is given where it ends well below the cells' lowest transitions. The index is at 633 nm, from ε∞ in a finite field, with that spectrum's dispersion.", "check_against_measurements": {"summary": "Against measurements on dense films and bulk glasses of oxides and oxynitrides, this method's mean error, and its root-mean-square error in a change, were: density 1% low and 5% (45 cases); Young's modulus 18% low and 21% (29 cases); index 1% high and 3% (34 cases); dielectric constant κ 3% low and 37% (76 cases); Tauc gap 13% low and 23% (31 cases, and 1 with no value). Over amorphous materials of all sorts, they were 1% high and 2% for 50 bond lengths, and 1% high and 13% for 53 coordination numbers. No formation energy or thermal conductivity was compared.", "properties": {"density": {"bar": "met", "least_change_taken_as_resolved": "12%"}, "Young's modulus": {"bar": "missed, with an error in a change of 21% (23% among films), against a bar of 11% and 64% for predicting no change", "least_change_taken_as_resolved": "26%"}, "refractive index": {"bar": "missed, with an error in a change of 4.1% among films, against a bar of 3.5% and 19% for predicting no change", "least_change_taken_as_resolved": "7%"}, "dielectric constant κ": {"bar": "missed, with an error in a change of 37% (45% among films), against a bar of 15% and 90% for predicting no change", "least_change_taken_as_resolved": "57%"}, "mean bond length": {"bar": "missed, with an error in a change of 2.7% among films, against a bar of 2% and 22% for predicting no change", "least_change_taken_as_resolved": "4%"}, "mean coordination number": {"bar": "missed, with an error in a change of 13% (15% among films), against a bar of 10% and 69% for predicting no change", "least_change_taken_as_resolved": "17%"}}}, "atoms_in_the_cell": {"Al": 2, "In": 8, "O": 63, "Sn": 24}, "density_g_per_cm3": 6.582, "youngs_modulus_gpa": 144.983, "mean_coordination": 5.941, "mean_bond_length_angstrom": 2.081, "formation_energy_ev_per_atom": -1.873, "bulk_modulus_gpa": 127.438, "shear_modulus_gpa": 55.321, "failures": [], "structure_from_the_learned_potential": {"cubic_cell_side_angstrom": 10.697, "positions_angstrom": {"Al": [[2.127, 6.314, 8.027], [3.861, 0.549, 4.317]], "In": [[4.912, 4.051, 7.416], [2.169, 9.36, 9.116], [5.171, 5.594, 4.847], [10.177, 7.987, 8.167], [4.133, 9.425, 1.042], [9.252, 3.377, 0.489], [3.12, 6.4, 2.452], [10.137, 0.529, 10.486]], "O": [[6.758, 6.995, 4.444], [9.742, 9.465, 3.639], [5.63, 10.492, 10.62], [6.99, 9.422, 5.167], [4.081, 7.452, 4.342], [4.544, 10.108, 3.032], [4.068, 4.495, 3.297], [5.542, 1.191, 5.05], [2.231, 10.204, 4.251], [2.9, 1.77, 5.58], [5.646, 2.331, 0.187], [3.207, 7.565, 7.232], [6.201, 8.825, 7.608], [10.549, 8.009, 1.655], [6.407, 6.801, 9.714], [0.921, 2.609, 3.416], [0.622, 3.947, 5.738], [0.701, 6.487, 6.931], [3.782, 5.735, 8.748], [5.768, 6.311, 6.91], [8.681, 1.741, 1.59], [1.483, 9.49, 6.922], [7.888, 7.118, 1.857], [7.588, 4.769, 0.216], [8.493, 1.271, 4.353], [3.252, 0.275, 8.244], [4.227, 9.967, 5.736], [2.967, 3.122, 0.918], [8.417, 1.696, 9.745], [1.255, 7.816, 4.476], [1.741, 5.281, 3.731], [6.175, 3.865, 5.556], [0.426, 2.322, 0.284], [7.876, 0.507, 6.888], [1.28, 7.334, 9.315], [2.973, 0.443, 0.305], [0.831, 1.882, 8.176], [8.518, 10.017, 0.32], [3.791, 3.057, 8.921], [9.15, 2.997, 6.733], [6.192, 2.066, 2.583], [3.904, 8.475, 9.825], [0.148, 9.78, 9.222], [7.042, 9.797, 2.433], [6.548, 4.961, 2.664], [9.348, 6.963, 9.88], [9.374, 6.424, 4.454], [9.15, 8.695, 6.492], [4.584, 5.049, 0.716], [1.955, 5.687, 0.736], [2.48, 8.308, 1.844], [9.567, 4.242, 9.209], [9.958, 5.105, 1.587], [0.641, 0.03, 1.71], [3.417, 1.91, 3.074], [1.524, 4.722, 8.697], [3.497, 4.614, 5.943], [8.557, 6.448, 7.432], [6.821, 3.981, 8.312], [10.695, 0.81, 5.639], [8.628, 3.723, 3.946], [5.769, 1.404, 8.024], [5.116, 7.552, 1.872]], "Sn": [[4.815, 3.272, 1.816], [0.478, 6.043, 5.037], [1.73, 0.769, 6.843], [5.778, 8.65, 3.591], [6.909, 2.507, 4.339], [0.204, 6.529, 0.34], [4.932, 7.447, 8.443], [7.968, 5.531, 9.088], [7.058, 0.826, 0.928], [7.728, 2.21, 7.997], [1.781, 1.674, 1.662], [9.015, 10.315, 5.364], [1.04, 9.205, 2.947], [0.11, 3.647, 7.779], [4.403, 1.24, 9.648], [2.984, 4.466, 10.142], [8.483, 5.499, 2.976], [7.375, 7.59, 6.306], [2.768, 8.612, 5.559], [6.275, 6.145, 0.956], [5.913, 10.613, 6.616], [10.068, 2.541, 4.748], [2.568, 3.492, 4.452], [8.75, 8.917, 1.925]]}}, "structure_relaxed_by_dft": {"cubic_cell_side_angstrom": 10.681, "positions_angstrom": {"Al": [[2.131, 6.301, 8.017], [3.848, 0.551, 4.314]], "In": [[4.902, 4.025, 7.403], [2.168, 9.35, 9.134], [5.154, 5.589, 4.842], [10.179, 7.983, 8.146], [4.133, 9.414, 1.043], [9.239, 3.387, 0.515], [3.113, 6.389, 2.437], [10.131, 0.549, 10.454]], "O": [[6.767, 6.961, 4.41], [9.724, 9.446, 3.629], [5.626, 10.482, 10.603], [6.974, 9.396, 5.154], [4.081, 7.446, 4.339], [4.541, 10.099, 3.031], [4.06, 4.492, 3.296], [5.53, 1.188, 5.055], [2.224, 10.191, 4.249], [2.886, 1.769, 5.577], [5.646, 2.343, 0.182], [3.21, 7.545, 7.216], [6.204, 8.806, 7.593], [10.539, 8.0, 1.641], [6.4, 6.791, 9.68], [0.909, 2.604, 3.411], [0.622, 3.937, 5.739], [0.708, 6.481, 6.921], [3.783, 5.721, 8.732], [5.766, 6.304, 6.882], [8.675, 1.742, 1.606], [1.465, 9.454, 6.919], [7.876, 7.116, 1.847], [7.57, 4.759, 0.209], [8.474, 1.264, 4.349], [3.247, 0.27, 8.233], [4.21, 9.954, 5.734], [2.988, 3.109, 0.913], [8.406, 1.706, 9.733], [1.249, 7.797, 4.461], [1.729, 5.269, 3.717], [6.159, 3.858, 5.548], [0.435, 2.347, 0.289], [7.866, 0.494, 6.88], [1.287, 7.317, 9.307], [2.961, 0.439, 0.303], [0.8, 1.852, 8.176], [8.507, 10.009, 0.296], [3.777, 3.046, 8.904], [9.132, 2.988, 6.726], [6.171, 2.049, 2.581], [3.911, 8.457, 9.813], [0.148, 9.762, 9.217], [7.04, 9.793, 2.431], [6.518, 4.938, 2.637], [9.327, 6.959, 9.854], [9.34, 6.417, 4.481], [9.143, 8.676, 6.476], [4.57, 5.066, 0.71], [1.935, 5.659, 0.739], [2.48, 8.299, 1.844], [9.568, 4.245, 9.209], [9.929, 5.118, 1.61], [0.645, 0.036, 1.703], [3.407, 1.91, 3.08], [1.531, 4.705, 8.678], [3.478, 4.607, 5.939], [8.553, 6.415, 7.4], [6.814, 3.973, 8.29], [0.001, 0.808, 5.629], [8.608, 3.724, 3.94], [5.756, 1.404, 8.012], [5.118, 7.55, 1.869]], "Sn": [[4.835, 3.296, 1.81], [0.473, 6.029, 5.03], [1.724, 0.752, 6.836], [5.776, 8.638, 3.58], [6.895, 2.497, 4.332], [0.192, 6.514, 0.338], [4.929, 7.434, 8.419], [7.96, 5.519, 9.063], [7.054, 0.831, 0.931], [7.714, 2.197, 7.983], [1.78, 1.683, 1.666], [9.006, 10.296, 5.355], [1.035, 9.195, 2.942], [0.111, 3.633, 7.776], [4.395, 1.241, 9.64], [2.981, 4.459, 10.126], [8.441, 5.508, 2.994], [7.378, 7.563, 6.279], [2.759, 8.592, 5.552], [6.268, 6.152, 0.935], [5.899, 10.587, 6.613], [10.045, 2.54, 4.742], [2.558, 3.486, 4.446], [8.742, 8.915, 1.902]]}}, "run_times": ["melt and quench on the learned potential PET-MAD-S 1.6 (with VASP's single points, to correct its pressure), 6 runs (97 to 102 atoms): 3,034 to 8,093 s each on 16 vCPUs (AMD EPYC, Intel Xeon).", "r²SCAN+rVV10 relaxation in VASP, 6 runs (97 to 102 atoms): 465 to 898 s each on 16 vCPUs (AMD EPYC, Intel Xeon).", "r²SCAN response to a field in VASP, 4 runs (97 to 102 atoms): 2,930 to 3,158 s each on 16 vCPUs (AMD EPYC).", "r²SCAN+rVV10 force constants in VASP, 4 runs (97 to 102 atoms): 774 to 1,642 s each on 16 vCPUs (AMD EPYC).", "r²SCAN+rVV10 elastic constants in VASP, 5 runs (97 to 102 atoms): 1,171 to 1,707 s each on 16 vCPUs (AMD EPYC, Intel Xeon).", "HSE06 levels in VASP, 4 runs (97 to 102 atoms): 228 to 346 s each on 16 vCPUs (AMD EPYC, Intel Xeon).", "r²SCAN optical spectrum in VASP, 4 runs (97 to 102 atoms): 1,001 to 1,887 s each on 16 vCPUs (AMD EPYC, Intel Xeon).", "r²SCAN+rVV10 elastic constants in VASP, with no result: 1,121 s on 16 vCPUs (AMD EPYC)."]}